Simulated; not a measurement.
{"material": "amorphous Ta₀.₈Dy₀.₂O₁.₉₇N₀.₂₂ on 4H-SiC", "family": "amorphous insulators on GaN and silicon carbide", "design": {"channel": "4H-SiC", "host": "Ta", "guest": "Dy", "share": 0.2, "nitrogen": 0.1}, "what": "band alignment of amorphous Ta₀.₈Dy₀.₂O₁.₉₇N₀.₂₂ on 4H-SiC(0001)", "method": "The line-up is the mean of 10 stacks in r²SCAN, and the insulator's edges are the median of 6 vibrating cells in dielectric-dependent PBE0. All were quenched with the learned potential PET-MAD. The channel's edges are HSE06's, with spin–orbit coupling. The code is our DFT code, but for the channel's lattice and spin–orbit shift and the permittivity, which are VASP's. The interfaces are abrupt, with no interlayer. A stack has a gap if r²SCAN gives it over 0.3 eV at its one k-point. The others are averaged in, and the barriers are unsound if they are the majority. The optical permittivity is from r²SCAN in VASP.", "check_against_measurements": {"summary": "Barriers for holes were compared with 18 photoemission values from three groups, mostly of simple oxides on GaN. A change of insulator within one group's values was 0.63 eV off, against 1.03 eV for predicting no change, but among the metal oxides alone it was hardly better than predicting no change. Barriers for electrons failed the same check (1.6 eV off, no better than no change), and oxynitrides, the interface's own dipole and the other properties are unchecked.", "properties": {"barrier for holes": {"bar": "missed, with an error in a change of 0.63 eV, where 0.5 was allowed and predicting no change gives 1.03", "least_change_taken_as_resolved": "0.65 eV"}}, "failed": {"barrier for electrons": "an error in a change of 1.63 eV, against a bar of 0.50 and 1.60 for predicting no change"}}, "known_limit": "Against 12 measured cases on GaN and SiC, ten of this method's conduction edges were within about 0.8 eV, as often high as low. MgO's was about 3 eV too low, and that of an oxide of Al and Ti 1.5 eV too high. So a change in the barrier for electrons between insulators was no better than predicting none. Where our DFT code holds a lanthanide's 4f shell in the core, it uses pslibrary's PAW files with an added f projector. That projector was set by agreement with VASP, so a repeat in VASP isn't wholly independent.", "caveats": ["The learned potential treated Dy as Y. DFT has Dy with its 4f shell in the core, so the edges leave out any 4f levels.", "By our own rule, a cell is partly crystallised if its cations' strongest Bragg peak is over half a perfect crystal's. Glassy ones have 0.15 to 0.4 of it, and some lie between.", "The hybrid's gaps of these glasses can miss those of real films by about 2 eV either way. Silica's is 9.9 eV against a measured 8.9 (Afanas'ev and Stesmans, 2000), and MgO's barriers on GaN are 2.3 eV for holes and 0.1 for electrons, against a measured 1.2 and 2.8 (Supardan and colleagues, 2019)."], "percent_of_stacks_with_a_gap": 100.0, "channel_gap_ev": 3.137, "values": {"electron_barrier_ev": 0.1, "hole_barrier_ev": 1.697, "insulator_gap_ev": 4.934, "density_g_cm3": 7.496, "optical_permittivity": 4.238}, "standard_errors_of_sampling": {"electron_barrier_ev": 0.098, "hole_barrier_ev": 0.126, "insulator_gap_ev": 0.106, "density_g_cm3": 0.104, "optical_permittivity": 0.068}, "partly_crystallised_but_counted_with_the_rest": {"stacks": "0 of 10", "cells_of_the_glass": "0 of 6"}, "definitions": "The barrier for holes is the channel's valence edge less the insulator's, and that for electrons is the insulator's conduction edge less the channel's. By our own rule, the glass's valence edge passes over one filled level for every 20 anions, which in oxides usually puts it 0.2 to 0.7 eV under the highest, and with nitrogen can put it further. Its conduction edge passes over up to as many empty levels that are spread over fewer than ten atoms.", "run_times": ["r²SCAN and HSE06 on the channel's crystal in our DFT code (8 atoms): 8 s on 16 vCPUs (Intel Xeon).", "melt, quench and vibrations of the glass with PET-MAD, 6 runs (99 atoms): 1,376 to 2,006 s each on 4 vCPUs (AMD EPYC).", "r²SCAN relaxation of the glass in our DFT code, 6 runs (99 atoms): 185 to 943 s each on 16 vCPUs (Intel Xeon).", "levels of the glass in our DFT code, once with HSE06 and twice with dielectric-dependent PBE0, 6 runs (99 atoms): 320 to 649 s each on 16 vCPUs (Intel Xeon).", "melt and quench of the insulator on the channel with PET-MAD, 10 runs (275 atoms): 1,006 to 1,798 s each on 16 vCPUs (AMD EPYC).", "r²SCAN relaxation of the stack in our DFT code, 10 runs (371 atoms): 267 to 948 s each on 16 vCPUs (AMD EPYC, Intel Xeon)."]}